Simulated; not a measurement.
{"formula": "Li2MgHfO4", "space_group": "I-4m2", "property": "effective masses", "method": {"name": "r²SCAN without spin–orbit coupling or phonons, as the bare bands' conductivity masses, averaged over each edge's carriers at 300 K", "program": "The DFT code and BoltzTraP2 26.3.1", "known_error": "In our tests against HSE06 with spin–orbit coupling, r²SCAN's mean masses were 8% off for the electrons of 12 semiconductors and 13% off for the holes of nine, which were mostly too light."}, "notes": ["A carrier's mass is the harmonic mean over directions.", "The distance to the next band is the least at one k-point, among the states within 0.1 eV of the edge.", "Values are capped at 50 mₑ. A heavier mass is only rough, and the interpolation's noise can make it far too light.", "Coordinates of k are in the reciprocal axes of the conventional cell.", "The remaining notes are on the crystal's structure and ground state.", "The gap in r²SCAN is typically 20 to 30% too narrow, by our tests."], "structure": {"cell": {"a": 4.178, "c": 8.976}, "sites": [["Li", "2a", 0, 0, 0], ["Li", "2c", 0, 0.5, 0.25], ["Mg", "2b", 0, 0, 0.5], ["Hf", "2d", 0, 0.5, 0.75], ["O", "4e", 0, 0, 0.2631], ["O", "4f", 0, 0.5, 0.5206]], "relaxed_in": "r²SCAN", "starting_structure": "a calculated one, made by putting other elements into a structure from the Materials Project or the Crystallography Open Database and relaxing it with the learned potential PET-OMat"}, "values": {"electron_mass_mₑ": 0.62, "electron_masses_by_direction_mₑ": {"in the ab plane": 0.42, "along c": 10}, "electron_density_of_states_mass_mₑ": 1.1, "effective_density_of_conduction_states_at_300_K_per_cm3": 3.1e+19, "conduction_bottom_at": "Γ", "distance_to_the_next_conduction_band_eV": 1.05, "hole_mass_mₑ": 1.6, "hole_masses_by_direction_mₑ": {"in the ab plane": 1.1, "along c": "over 50"}, "hole_density_of_states_mass_mₑ": 4.2, "effective_density_of_valence_states_at_300_K_per_cm3": 2.2e+20, "valence_top_at": "zone-boundary point k = (0.5, 0.5, 0.5)", "distance_to_the_next_valence_band_eV": 0.47}, "ground_state": {"method": "r²SCAN", "program": "dft", "energy_above_hull_meV_per_atom": 13, "magnetic_order": "none"}, "notes_on_the_results": {"notes": ["Holes, whose edge lies at the zone-boundary point k = (0.5, 0.5, 0.5): 1.10 mₑ in the ab plane and 330 along c, with a harmonic mean of 1.64. Their density-of-states mass, with all bands and valleys, is 4.25 mₑ. At the edge's own wavevector, the next band lies 0.57 eV lower. Among the states within 0.1 eV of the edge, that vertical distance falls to about 0.47 eV."]}, "run_times": {"this_property": ["r²SCAN single point with band energies, 6 runs (8 atoms, 128 k-points): from 5 s (bands at 34 k-points) to 24 s (bands at 277 k-points) on 4 vCPUs (Intel Xeon), summing to 90 s.", "BoltzTraP2, band interpolation and Boltzmann transport (8 atoms, 4 bands, 598 irreducible k-points): 36 s on 4 vCPUs (Intel Xeon).", "Together these used 8.4 vCPU-minutes."]}}